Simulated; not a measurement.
{"formula": "Th2Al2C3", "space_group": "Pnnm", "property": "optical response and colour of a metal", "method": {"name": "r²SCAN", "program": "dft", "known_error": "In our tests on 21 metals, its reflectance near 633 nm missed the measured one by 4 percentage points in the median, but by 19 to 28 in copper, TiN and AuAl₂, and in an earlier test by 38 in VN."}, "notes": ["The spectrum is that of independent particles, without local fields or spin–orbit coupling. The free electrons' damping isn't calculated, but taken as 0.1 eV. The transitions between bands are smeared by 0.1 eV, and their lifetimes, which would smooth peaks and dips, are left out.", "A reflectance is a flat surface's at normal incidence, and the colour is that of its mirror reflection in daylight. They and ε are means over polarisations. The film is free-standing and has that mean ε, and the sunlight is AM1.5G. The sphere is far smaller than the wavelength, and a value for a range is a mean over photon energy."], "caution": "Some of these results are doubtful; see the notes after them.", "structure": {"cell": {"a": 5.435, "b": 11.592, "c": 3.51}, "sites": [["Th", "4g", 0.3242, 0.3506, 0], ["Al", "4g", 0.3144, 0.0851, 0], ["C", "2a", 0, 0, 0], ["C", "4g", 0.1682, 0.6878, 0]], "relaxed_in": "r²SCAN", "starting_structure": "a calculated one from the Materials Project"}, "values": {"unscreened_plasma_energy_of_free_electrons_eV": null, "polarisation_of_plasmon_and_onset": "none, as they are those of the mean ε", "lowest_plasmon_eV": null, "interband_onset_eV": 0.42, "reflectance_percent": {"450 nm": 48, "550 nm": 48, "633 nm": 47, "650 nm": 47}, "permittivity_at_633_nm": {"ε1": 16, "ε2": 18}, "interband_ε2": {"0.5 eV": 2.1, "0.75 eV": 6.0, "1 eV": 11, "1.25 eV": 9.9, "1.5 eV": 15, "2 eV": 18, "3 eV": 16, "5 eV": 9.0}, "colour_CIELAB": {"L*": 74, "a*": 0, "b*": -1, "C*": 1}, "sunlight_absorbed_by_an_opaque_piece_percent": 54, "daylight_through_a_10_nm_film_percent": 23, "width_of_hyperbolic_range_eV": 0.0, "absorption_of_a_small_sphere_in_water_um2_per_um3": {"400 to 700 nm": 9.8, "700 to 1350 nm": 2.5}, "mean_interband_ε2_from_800_to_2500_nm": 9.3}, "ground_state": {"method": "r²SCAN", "program": "dft", "energy_above_hull_meV_per_atom": 0, "magnetic_order": "none"}, "notes_on_the_results": {"notes": ["In this method it is a semimetal, whose few free carriers depend on how the Fermi level is smeared. Their plasma energy comes out about 0.6 eV (0.8 along a, 0.4 along b and 0.6 along c), which is too rough to count as a value, and the plasmon gets none either.", "Up to 8 eV, the mean ε₂ of the transitions between bands has a local peak of 19 at 2.3 eV. It first reaches 1 at 0.42 eV.", "At 633 nm, depending on the polarisation, it reflects 43% along a, 51% along b and 46% along c, a contrast of 8 points.", "The absorption of a small sphere of it in water has no strong, clear peak between 0.5 and 5 eV, but rises to 50 μm² per μm³ by 5 eV. The sphere's plasmon needs ε₁ near −3.5 and a small ε₂.", "From 4.27 eV to 7.73 eV, ε₁ is negative for one polarisation and positive for another, and that is the widest of several such stretches. But to count as hyperbolic it has to be larger in size than ε₂ in both, and no such range is 0.05 eV wide. Within that stretch it comes nearest at 5.63 eV, where ε is 1.5 + 7.0i along a, 1.5 + 7.7i along b and −1.6 + 7.5i along c.", "The remaining notes are on the crystal's structure and ground state.", "The ground state's bands, in r²SCAN, touch or overlap only slightly, and that functional can close a real gap."]}, "run_times": {"this_property": ["r²SCAN single point with independent-particle optics (14 atoms, 288 k-points, 115 empty bands): 30 min on 4 vCPUs (AMD EPYC)."]}}